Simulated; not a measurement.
{"formula": "CeSn3", "space_group": "Pm-3m", "property": "relaxed structure and ground state", "method": {"name": "MS2", "program": "VASP 6.6.1", "in_general": "The crystal is relaxed with density functional theory in VASP, a plane-wave PAW code, using MS2, a meta-GGA functional, with spin. DFT starts from a learned potential's guess (PET-MAD or PET-OMat) where that lies near the starting structure, and from the starting structure too where the guess goes far. A few collinear magnetic orders are tried wherever a moment survives, and the relaxation keeps the starting symmetry unless such an order lowers it. All this is at 0 K, for perfectly ordered crystals, without zero-point energy, spin–orbit coupling, a Hubbard U or long-range dispersion forces. VASP gives the energies, forces and stresses, and our own optimiser moves the atoms and the cell, with the stress corrected for the finite cutoff. In our tests, runs on one structure settled in states up to 0.17 eV per atom apart, and volumes were up to 8% too small.", "caveats": ["In our tests on magnetic metals, MS2's runs in VASP on one structure settled in states up to 0.17 eV per atom apart."]}, "notes": ["Ce's 4f electrons are in the valence. Functionals often place such levels poorly, and we haven't tested MS2 on them."], "structure": {"cell": {"a": 4.662}, "sites": [["Ce", "1a", 0, 0, 0], ["Sn", "3c", 0, 0.5, 0.5]], "relaxed_in": "MS2", "starting_structure": "a measured one from the Crystallography Open Database", "before_relaxation": {"space_group": "Pm-3m", "cell": {"a": 4.711}, "sites": [["Ce", "1a", 0, 0, 0], ["Sn", "3c", 0, 0.5, 0.5]]}}, "values": {"volume_Å3_per_atom": 25.32, "density_g_per_cm3": 8.13, "formation_energy_eV_per_atom": -0.63, "band_gap_eV": 0.0, "magnetic_order": "antiferromagnetic", "net_spin_moment_μB_per_formula_unit": 0.0, "largest_atomic_spin_moment_μB": 0.96}, "measured": ["Measured at an unlisted temperature: a = 4.711 Å (Wyckoff, The Structure of Crystals, supplement to the second edition, 1935; COD 5910151). Cells that old were often given in kX units, and so may be 0.2% too short. The relaxed volume is 3.1% smaller."], "notes_on_the_results": {"notes": ["Relaxed CeSn₃: space group Pm-3m, 4 atoms in the primitive cell, 25.32 Å³ per atom, 8.13 g/cm³", "Neighbours: Ce has 12 Sn at 3.30 Å [cuboctahedron]. Sn has 4 Ce at 3.30 Å and 8 Sn at 3.30 Å [cuboctahedron].", "Formation energy: −0.630 eV per atom, from fcc Ce (space group Fm-3m) and white Sn (space group I4_1/amd; MS2 puts this form 43 meV per atom lower than grey Sn).", "Magnetism: antiferromagnetic, with no net moment. Spins are opposed in all of the Ce–Ce pairs at 4.66 Å and in none at 6.59 Å. The spins form alternating (111) layers, 2.7 Å apart. The moments within atomic spheres, whose radii are about 0.4 of each atom's shortest bond and so grow with it, are Ce ±0.96 μB.", "This is the lowest state found from six collinear starts. On the structure relaxed from parallel spins, rougher runs with fewer k-points give the states these energies in meV per Ce, by the share of Ce–Ce pairs that are opposed: this order (all at 4.66 Å), −5.0; parallel, 0; 1/3 at 4.66 Å, +18.0; 1/6 at 4.66 Å, +19.6. Relaxing this order promised next to no gain, so its structure is the one to which the parallel start relaxed. The list leaves out further states, from +22 up.", "Band gap (MS2): none, so it is a metal. The density of states at the Fermi level, averaged over about 0.1 eV, is 0.76 per eV per atom."]}, "run_times": {"this_calculation": ["VASP, MS2 single point, 7 runs (light settings): from 71 s (4 atoms, 256 k-points) to 86 min (16 atoms, 64 k-points, spin-polarised) on 4 vCPUs (AMD EPYC), summing to 2.2 h.", "VASP, MS2 single point (8 atoms, 8×8×8 k-mesh, spin-polarised): 5.9 min on 16 vCPUs (AMD EPYC).", "The learned potential PET-OMat, finite-difference Hessian to precondition DFT's relaxation, 2 runs (4 atoms): 14 s each on 4 vCPUs (AMD EPYC).", "VASP, MS2 relaxation (4 atoms, 256 k-points, spin-polarised, 3 steps): 7.0 min on 4 vCPUs (AMD EPYC).", "VASP, MS2 relaxation (4 atoms, 1,024 k-points, spin-polarised, 3 steps): 11 min on 16 vCPUs (AMD EPYC).", "VASP, MS2 single point with band energies (8 atoms, 8×8×8 k-mesh, bands at 29 k-points, spin-polarised): 14 min on 16 vCPUs (Intel Xeon).", "Together these used 17 vCPU-hours."]}}